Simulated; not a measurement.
{"subject": "A step of wet etching: the Si–N bond of Si(CH₃)₂(NH₂)–NHSiH₃, attacked in water by H₃PO₄ with H₃O⁺, with 3 further water molecules", "context": "The cluster is a free molecule that stands for one site of SiCN, with no lattice to hold it. The etchant is met in hot phosphoric acid. Clusters and etchants are crossed systematically, so this needn't be a workable etch, and one step's rate isn't a film's etch rate.", "cluster_smiles": "C[Si:1](C)(N)[NH:2][SiH3]", "etchant_smiles": "[OH:3]P(O)(O)=O.[OH3+]", "numbered_atoms": "1 is the centre, 2 leaves it, and 3 or an atom like it attacks. Protons on N, O, S and halogens are free to move, so the names are of the starting forms.", "total_charge": 1, "method": {"search": "A learned potential (OrbMol-v2), with a correction for the solvent that we fitted to DFT, searched at random for the complexes, intermediates and saddles, with protons passing directly or by way of the other molecules. It kept only paths on which the named etchant breaks the named bond, though a water may bind the centre too, and which leave the cluster's other bonds whole. So an attack by another of the molecules, on another bond or on a capping group may be faster. Most of that search ran on a quicker network that we taught to copy the potential, which then refined the lowest. All structures are closed shells, so no path by way of radicals, or of the solid's own electrons and holes, was searched.", "structures_and_vibrations": "B3LYP-D4 in PySCF, in a C-PCM continuum of water with SMD's radii (but at least 2 Å for metals), then converged the lowest candidates, followed each saddle downhill to both its ends by relaxations in short steps, and gave the vibrations, by differences of its forces. Its basis is def2-SVP on H to F, and def2-TZVP on heavier atoms without the main groups' f functions, with diffuse functions on N, chalcogens and halogens. Every structure, vibration and energy here is from DFT or beyond. ", "energies": "Final energies are single points by PySCF, in the def2-TZVPD basis with density fitting, in SMD's continuum of water at 25 °C, with SMD18's radii for Br and I and at least 2 Å for each metal. Elements past Kr have def2's scalar-relativistic core potentials, and there is no other relativity, no spin–orbit coupling and no counterpoise correction. The second continuum is C-PCM, with 1.2 times the van der Waals radii (1.32 Å for H, and at least 2.4 Å for metals) and no surface tensions. The values in a vacuum are on the same structures. There most ions with two or more negative charges don't bind their last electrons, which only the basis holds in. CCSD(T) is a composite estimate of its basis limit in a vacuum, with ωB97M-V's solvation energy added: Hartree–Fock in quadruple zeta, MP2's correlation extrapolated from triple and quadruple zeta (both by PySCF), and Psi4's DLPNO-CCSD(T) less its local MP2 in triple zeta, with its normal cut-offs, but for a tight one on pairs and looser ones on triples. The bases are jun-cc-pV(n+d)Z for H, B to F and Al to Cl, cc-pwCVnZ for the d block, and aug-cc-pwCVnZ less its highest diffuse shell for the heavier p block, with core potentials from Cu on. The d block's outer cores and the heavier p block's d shells are correlated, and other cores are frozen. On 14 small reactions of ours, the local approximation was 0.014 eV (0.6% of their mean size) from canonical CCSD(T) on average, and at most 0.04 eV (3%), and bound every complex a little too weakly.", "charges_and_bond_orders": "Charges, Wiberg's bond orders (both in intrinsic atomic orbitals) and frontier levels are ωB97M-V's in SMD. Atoms are numbered by their lines in that point's own structure, and angles are in degrees.", "free_energies": "A free energy adds to each method's energy the zero-point and thermal terms of a rigid rotor and harmonic oscillator, with Grimme's free-rotor entropy for soft modes, at 1 mol/L. Each state is the lowest arrangement that was found for it, with no symmetry number or entropy of conformers, so values are for one bond. Changes of conformer and of hydrogen bonds, the moves of protons away from an intermediate's centre or within the reactants' and products' complexes, and a metal's uptake of water are all taken to be fast.", "barriers_and_rates": "The barrier is the largest rise in free energy along the path, from the separate reactants, their complex, or any intermediate that is reached before that rise's top. B3LYP-D4, with estimated thermal terms, judges which minima off the path are so reached. But where such a minimum seemed deep enough to raise the barrier, and its way in lay within about 30 kJ/mol of that top, ωB97M-V at 25 °C settles it for all methods. Every method's barrier is along the path that is lowest by ωB97M-V, which needn't be its own lowest. Rates are Eyring's, with no tunnelling or recrossing. The continuum is that of pure water at 25 °C at every temperature, which is a rough stand-in for a hot or concentrated bath, and its own entropy is counted in the energy. Bringing molecules together costs a gas's entropy here, so a barrier from the separate reactants probably grows too fast with temperature, by roughly 15 kJ/mol in 100 K, and these rates give no reliable activation energy."}, "known_errors": "These calculations missed their check against measurements, in every method. On 31 measured rates of molecules in water, ωB97M-V's barriers are 13 kJ/mol (17%) off on average, which is over a hundredfold in rate. It orders 49 of 53 clearly different pairs of molecules' rates rightly, but its differences are about as far off as the measured ones are large. Against 19 etch rates of Si, Ge and their compounds, each taken as one site's barrier, it's 27 kJ/mol (30%) off, and orders only 16 of 21 clear pairs rightly, so it doesn't predict selectivities. Its 22 activation energies are 30 kJ/mol (51%) too low on average. No molecule tested an oxidation, fluoride's attack on Si, or any bond of Si or Ge but Si–O, and nothing tested HfO₂, ZrO₂, a low-k film or any III–V compound but AlN. For Si–N bonds, ωB97M-V's barriers are 38 kJ/mol (40%) too low on average against six etch rates of silicon nitride, and they wrongly make it faster than silica in dilute HF. In our own tests, three new searches in place of the one, with an earlier and less thorough way of following them up, moved 102 barriers by 4 kJ/mol (6%) on average, 13 of them by over 10, and by at most 26. Converging and vibrating the structures again in a triple-zeta basis on every atom moved 21 smaller cases' barriers by 1.2 kJ/mol (1.4%) on average, and by at most 4. The forces leave out the grid's response. Adding it, on a finer grid, moved 34 structures' free energies by 0.3 kJ/mol on average (0.4% of a typical barrier), and by at most 3.", "separate_reactants": {"about": "The zero of every level is the cluster alone at 1 mol/L, and the etchant together with its waters at 1 mol/L, each in the continuum. That leaves out the coming together of H₃PO₄ and H₃O⁺ from a dilute bath, whose free energy is +10 kJ/mol by ωB97M-V at 1 mol/L, from three waters round each. The etchant's waters are arranged as in a further search, for forms with fewer hydrogen bonds, whose softer vibrations lower the free energy. ", "cluster": {"centre": "Si2", "centre's_charge": 1.62, "centre's_neighbours": [{"atoms": "Si2–N5", "group": "NH(Si), which leaves", "length_ang": 1.748, "bond_order": 0.73, "charge": -1.2, "hydrogen_bonds_accepted": 0}, {"atoms": "Si2–C1", "group": "CH₃", "length_ang": 1.865, "bond_order": 0.81, "charge": -0.91, "angle_from_the_leaving_atom": 110}, {"atoms": "Si2–C3", "group": "CH₃", "length_ang": 1.864, "bond_order": 0.81, "charge": -0.91, "angle_from_the_leaving_atom": 109}, {"atoms": "Si2–N4", "group": "NH₂", "length_ang": 1.728, "bond_order": 0.83, "charge": -1.04, "hydrogen_bonds_accepted": 0, "angle_from_the_leaving_atom": 109}], "highest_filled_eV": -9.219, "lowest_empty_eV": 0.959, "imaginary_modes_counted_as_real_per_cm": ["16i"]}, "etchant_with_its_waters": {"molecules": "H₄PO₄⁺ + 4 H₂O", "highest_filled_eV": -12.009, "imaginary_modes_counted_as_real_per_cm": ["22i"]}}, "mechanism": "associative: the centre takes a new group, and the bond breaks afterwards", "lowest_path_found": [{"point": "the reactants' complex", "molecules": "Si₂C₂H₁₃N₂⁺ + H₃PO₄ + 4 H₂O", "free_energy_at_25_C_kJ_per_mol": {"ωB97M-V": -32.5, "PBE0-D3(BJ)": -39.0, "r²SCAN-D4": -34.5, "LC-ωPBE-D3(BJ)": -33.6, "ωB97M-V in C-PCM": -24.9}, "energy_without_thermal_terms_by_ωB97M-V_kJ_per_mol": -127.1, "centre": "Si2", "centre's_charge": 1.61, "centre's_neighbours": [{"atoms": "Si2–N5", "group": "NH(Si), which leaves", "length_ang": 1.708, "bond_order": 0.86, "charge": -1.17, "hydrogen_bonds_accepted": 0}, {"atoms": "Si2–C1", "group": "CH₃", "length_ang": 1.846, "bond_order": 0.88, "charge": -0.91, "angle_from_the_leaving_atom": 113}, {"atoms": "Si2–C3", "group": "CH₃", "length_ang": 1.846, "bond_order": 0.87, "charge": -0.9, "angle_from_the_leaving_atom": 112}, {"atoms": "Si2–N4", "group": "NH₃", "length_ang": 1.867, "bond_order": 0.55, "charge": -0.79, "hydrogen_bonds_accepted": 0, "angle_from_the_leaving_atom": 106}]}, {"point": "saddle 1", "what": "Between the two ends of its descents, Si2–O9 forms.", "unstable_mode_per_cm": "20i", "that_mode_mostly_changes": ["Si2–O9"], "free_energy_at_25_C_kJ_per_mol": {"ωB97M-V": -11.4, "PBE0-D3(BJ)": -12.1, "r²SCAN-D4": -9.5, "LC-ωPBE-D3(BJ)": -12.9, "ωB97M-V in C-PCM": -0.3}, "energy_without_thermal_terms_by_ωB97M-V_kJ_per_mol": -106.7, "centre": "Si2", "centre's_charge": 1.6, "centre's_neighbours": [{"atoms": "Si2–N5", "group": "NH(Si), which leaves", "length_ang": 1.732, "bond_order": 0.81, "charge": -1.16, "hydrogen_bonds_accepted": 1}, {"atoms": "Si2–C1", "group": "CH₃", "length_ang": 1.847, "bond_order": 0.88, "charge": -0.9, "angle_from_the_leaving_atom": 117}, {"atoms": "Si2–C3", "group": "CH₃", "length_ang": 1.848, "bond_order": 0.86, "charge": -0.9, "angle_from_the_leaving_atom": 116}, {"atoms": "Si2–N4", "group": "NH₃", "length_ang": 1.89, "bond_order": 0.56, "charge": -0.76, "hydrogen_bonds_accepted": 0, "angle_from_the_leaving_atom": 100}, {"atoms": "Si2–O9", "group": "O(P)", "length_ang": 2.922, "bond_order": 0.05, "charge": -1.04, "hydrogen_bonds_accepted": 0, "angle_from_the_leaving_atom": 74}]}, {"point": "intermediate 1", "what": "an adduct", "molecules": "Si₂C₂H₁₆PN₂O₄⁺ + 4 H₂O", "free_energy_at_25_C_kJ_per_mol": {"ωB97M-V": -28.2, "PBE0-D3(BJ)": -29.3, "r²SCAN-D4": -27.0, "LC-ωPBE-D3(BJ)": -30.7, "ωB97M-V in C-PCM": -19.7}, "energy_without_thermal_terms_by_ωB97M-V_kJ_per_mol": -128.4, "centre": "Si2", "centre's_charge": 1.57, "centre's_neighbours": [{"atoms": "Si2–N5", "group": "NH(Si), which leaves", "length_ang": 1.76, "bond_order": 0.77, "charge": -1.14, "hydrogen_bonds_accepted": 1}, {"atoms": "Si2–C1", "group": "CH₃", "length_ang": 1.875, "bond_order": 0.83, "charge": -0.89, "angle_from_the_leaving_atom": 121}, {"atoms": "Si2–C3", "group": "CH₃", "length_ang": 1.873, "bond_order": 0.83, "charge": -0.89, "angle_from_the_leaving_atom": 120}, {"atoms": "Si2–N4", "group": "NH₃", "length_ang": 2.024, "bond_order": 0.42, "charge": -0.76, "hydrogen_bonds_accepted": 0, "angle_from_the_leaving_atom": 89}, {"atoms": "Si2–O9", "group": "O(P)", "length_ang": 1.931, "bond_order": 0.37, "charge": -0.96, "hydrogen_bonds_accepted": 0, "angle_from_the_leaving_atom": 85}]}, {"point": "saddle 2", "what": "Between the two ends of its descents, H32 moves from O12 to N5.", "unstable_mode_per_cm": "354i", "that_mode_mostly_changes": ["N5–H32", "O12–H32"], "free_energy_at_25_C_kJ_per_mol": {"ωB97M-V": -17.7, "PBE0-D3(BJ)": -24.7, "r²SCAN-D4": -22.7, "LC-ωPBE-D3(BJ)": -24.2, "ωB97M-V in C-PCM": -2.0}, "energy_without_thermal_terms_by_ωB97M-V_kJ_per_mol": -114.1, "centre": "Si2", "centre's_charge": 1.57, "centre's_neighbours": [{"atoms": "Si2–N5", "group": "NH(Si), which leaves", "length_ang": 1.801, "bond_order": 0.69, "charge": -1.08, "hydrogen_bonds_accepted": 1}, {"atoms": "Si2–C1", "group": "CH₃", "length_ang": 1.87, "bond_order": 0.84, "charge": -0.88, "angle_from_the_leaving_atom": 120}, {"atoms": "Si2–C3", "group": "CH₃", "length_ang": 1.873, "bond_order": 0.84, "charge": -0.88, "angle_from_the_leaving_atom": 119}, {"atoms": "Si2–N4", "group": "NH₃", "length_ang": 2.082, "bond_order": 0.38, "charge": -0.77, "hydrogen_bonds_accepted": 0, "angle_from_the_leaving_atom": 87}, {"atoms": "Si2–O9", "group": "O(P)", "length_ang": 1.841, "bond_order": 0.45, "charge": -0.97, "hydrogen_bonds_accepted": 0, "angle_from_the_leaving_atom": 85}], "other_changing_bonds": [{"atoms": "N5–H32", "length_ang": 1.441, "bond_order": 0.3}, {"atoms": "O12–H32", "length_ang": 1.117, "bond_order": 0.53}], "other_imaginary_modes_counted_as_real_per_cm": ["19i"]}, {"point": "intermediate 2", "what": "an adduct", "molecules": "Si₂C₂H₁₆PN₂O₄⁺ + 4 H₂O", "free_energy_at_25_C_kJ_per_mol": {"ωB97M-V": -54.7, "PBE0-D3(BJ)": -56.2, "r²SCAN-D4": -52.2, "LC-ωPBE-D3(BJ)": -58.7, "ωB97M-V in C-PCM": -44.6}, "energy_without_thermal_terms_by_ωB97M-V_kJ_per_mol": -162.3, "centre": "Si2", "centre's_charge": 1.59, "centre's_neighbours": [{"atoms": "Si2–N5", "group": "NH₂(Si), which leaves", "length_ang": 2.043, "bond_order": 0.41, "charge": -0.94, "hydrogen_bonds_accepted": 0}, {"atoms": "Si2–C1", "group": "CH₃", "length_ang": 1.865, "bond_order": 0.85, "charge": -0.89, "angle_from_the_leaving_atom": 92}, {"atoms": "Si2–C3", "group": "CH₃", "length_ang": 1.866, "bond_order": 0.86, "charge": -0.89, "angle_from_the_leaving_atom": 93}, {"atoms": "Si2–N4", "group": "NH₃", "length_ang": 1.994, "bond_order": 0.45, "charge": -0.76, "hydrogen_bonds_accepted": 0, "angle_from_the_leaving_atom": 172}, {"atoms": "Si2–O11", "group": "O(P)", "length_ang": 1.706, "bond_order": 0.62, "charge": -0.96, "hydrogen_bonds_accepted": 0, "angle_from_the_leaving_atom": 85}]}, {"point": "saddle 3", "what": "Between the two ends of its descents, Si2–N5 breaks.", "unstable_mode_per_cm": "45i", "that_mode_mostly_changes": ["Si2–N5"], "free_energy_at_25_C_kJ_per_mol": {"ωB97M-V": -48.1, "PBE0-D3(BJ)": -46.4, "r²SCAN-D4": -45.1, "LC-ωPBE-D3(BJ)": -47.4, "ωB97M-V in C-PCM": -38.7}, "energy_without_thermal_terms_by_ωB97M-V_kJ_per_mol": -141.7, "centre": "Si2", "centre's_charge": 1.65, "centre's_neighbours": [{"atoms": "Si2–N5", "group": "NH₂(Si), which leaves", "length_ang": 2.829, "bond_order": 0.09, "charge": -1.0, "hydrogen_bonds_accepted": 0}, {"atoms": "Si2–C1", "group": "CH₃", "length_ang": 1.846, "bond_order": 0.88, "charge": -0.9, "angle_from_the_leaving_atom": 80}, {"atoms": "Si2–C3", "group": "CH₃", "length_ang": 1.846, "bond_order": 0.87, "charge": -0.9, "angle_from_the_leaving_atom": 84}, {"atoms": "Si2–N4", "group": "NH₃", "length_ang": 1.868, "bond_order": 0.57, "charge": -0.78, "hydrogen_bonds_accepted": 0, "angle_from_the_leaving_atom": 172}, {"atoms": "Si2–O11", "group": "O(P)", "length_ang": 1.664, "bond_order": 0.69, "charge": -0.96, "hydrogen_bonds_accepted": 0, "angle_from_the_leaving_atom": 75}]}, {"point": "the products' complex", "molecules": "SiC₂H₁₀PNO₄ + SiH₆N⁺ + 4 H₂O", "free_energy_at_25_C_kJ_per_mol": {"ωB97M-V": -77.7, "PBE0-D3(BJ)": -82.9, "r²SCAN-D4": -79.7, "LC-ωPBE-D3(BJ)": -80.1, "ωB97M-V in C-PCM": -66.5}, "energy_without_thermal_terms_by_ωB97M-V_kJ_per_mol": -178.9, "centre": "Si2", "centre's_charge": 1.68, "centre's_neighbours": [{"atoms": "Si2–N5", "group": "NH₃(Si), which leaves", "length_ang": 4.375, "bond_order": 0, "charge": -0.79, "hydrogen_bonds_accepted": 0}, {"atoms": "Si2–C1", "group": "CH₃", "length_ang": 1.837, "bond_order": 0.88, "charge": -0.91}, {"atoms": "Si2–C3", "group": "CH₃", "length_ang": 1.838, "bond_order": 0.87, "charge": -0.92}, {"atoms": "Si2–N4", "group": "NH₃", "length_ang": 1.84, "bond_order": 0.59, "charge": -0.79, "hydrogen_bonds_accepted": 0}, {"atoms": "Si2–O11", "group": "O(P)", "length_ang": 1.644, "bond_order": 0.74, "charge": -0.97, "hydrogen_bonds_accepted": 0}]}], "barrier": {"at_25_C_kJ_per_mol": {"ωB97M-V": 21.1, "PBE0-D3(BJ)": 27.0, "r²SCAN-D4": 25.0, "LC-ωPBE-D3(BJ)": 20.6, "ωB97M-V in C-PCM": 24.7}, "range_over_the_methods_kJ_per_mol": 6.4, "that_range_as_percent_of_ωB97M-V's_barrier": 30, "by_ωB97M-V_it_runs": "from the reactants' complex to saddle 1", "its_parts_by_ωB97M-V_kJ_per_mol": {"energy_in_a_vacuum": 115.1, "the_continuum": -94.7, "zero_point_energy": -0.9, "thermal_enthalpy": -0.5, "minus_T_times_entropy": 2.0}, "the_same_rise_by_the_structures'_B3LYP-D4_kJ_per_mol": 33.7}, "rates": [{"celsius": 25, "barrier_by_ωB97M-V_kJ_per_mol": 21.1, "log10_of_the_rate_per_second_with_1_mol_per_L_of_etchant_with_its_parts_together": {"ωB97M-V": 9.1, "PBE0-D3(BJ)": 8.1, "r²SCAN-D4": 8.4, "LC-ωPBE-D3(BJ)": 9.2, "ωB97M-V in C-PCM": 8.5}}, {"celsius": 80, "barrier_by_ωB97M-V_kJ_per_mol": 21.3, "log10_of_the_rate_per_second_with_1_mol_per_L_of_etchant_with_its_parts_together": {"ωB97M-V": 9.7, "PBE0-D3(BJ)": 8.8, "r²SCAN-D4": 9.1, "LC-ωPBE-D3(BJ)": 9.8, "ωB97M-V in C-PCM": 9.2}}, {"celsius": 160, "barrier_by_ωB97M-V_kJ_per_mol": 21.6, "log10_of_the_rate_per_second_with_1_mol_per_L_of_etchant_with_its_parts_together": {"ωB97M-V": 10.3, "PBE0-D3(BJ)": 9.6, "r²SCAN-D4": 9.9, "LC-ωPBE-D3(BJ)": 10.4, "ωB97M-V in C-PCM": 9.1}}], "another_path": {"mechanism": "associative: the centre takes a new group, and the bond breaks afterwards", "points": ["the reactants' complex", {"point": "held point 1", "what": "No lower saddle was found for this part, in which Si2–O11 forms. In its place this is the structure relaxed with Si2–O11 held apart, from which DFT falls to the bonded side when it's let go.", "force_left_on_that_bond_eV_per_ang": 0.03, "free_energy_at_25_C_kJ_per_mol": {"ωB97M-V": 7.6, "PBE0-D3(BJ)": -1.1, "r²SCAN-D4": 4.3, "LC-ωPBE-D3(BJ)": 1.0, "ωB97M-V in C-PCM": 22.4}, "energy_without_thermal_terms_by_ωB97M-V_kJ_per_mol": -84.3, "centre": "Si2", "centre's_charge": 1.61, "centre's_neighbours": [{"atoms": "Si2–N5", "group": "NH₂(Si), which leaves", "length_ang": 1.81, "bond_order": 0.67, "charge": -0.97, "hydrogen_bonds_accepted": 0}, {"atoms": "Si2–C1", "group": "CH₃", "length_ang": 1.832, "bond_order": 0.91, "charge": -0.89, "angle_from_the_leaving_atom": 111}, {"atoms": "Si2–C3", "group": "CH₃", "length_ang": 1.832, "bond_order": 0.92, "charge": -0.9, "angle_from_the_leaving_atom": 112}, {"atoms": "Si2–N4", "group": "NH₃", "length_ang": 1.85, "bond_order": 0.61, "charge": -0.77, "hydrogen_bonds_accepted": 0, "angle_from_the_leaving_atom": 99}, {"atoms": "Si2–O11", "group": "O(P)", "length_ang": 3.569, "bond_order": 0, "charge": -1.07, "hydrogen_bonds_accepted": 1, "angle_from_the_leaving_atom": 72}], "other_imaginary_modes_counted_as_real_per_cm": ["1i"]}, "intermediate 2", "saddle 3", "the products' complex"], "barrier_at_25_C_kJ_per_mol": {"ωB97M-V": 40.0, "PBE0-D3(BJ)": 37.9, "r²SCAN-D4": 38.7, "LC-ωPBE-D3(BJ)": 34.5, "ωB97M-V in C-PCM": 47.4}}, "net_reaction": {"about": "That bond's reaction with the neutral reagent, between separate molecules in the continuum with no explicit water, each at 1 mol/L but for water, which is pure. The form of C[Si](C)(N)OP(=O)(O)O that is used has NH₃(Si) and O(P) in place of the named form's NH₂(Si) and OH(P), since none was found that is clearly lower by ωB97M-V. Against eight measured equilibria, ωB97M-V's net reactions are 28 kJ/mol (109%) too favourable for the four in which HF replaces a borate's OH, and 6 (47%) off on average for the rest.", "smiles": "C[Si](C)(N)N[SiH3] + O=P(O)(O)O >> C[Si](C)(N)OP(=O)(O)O + N[SiH3]", "free_energy_at_25_C_kJ_per_mol": {"ωB97M-V": -75.4, "PBE0-D3(BJ)": -76.5, "r²SCAN-D4": -80.1, "LC-ωPBE-D3(BJ)": -78.1, "CCSD(T)": -74.2, "ωB97M-V in C-PCM": -65.0}, "energy_without_thermal_terms_by_ωB97M-V_kJ_per_mol": -90.4}, "other_saddles_or_held_points": {"about": "These are the structures' own B3LYP-D4 energies, with no thermal terms, above the reactants' complex. None is on the paths above.", "list": [{"between": ["the reactants' complex", "the products' complex"], "is_a_saddle": true, "energy_kJ_per_mol": 58.8, "changing_bonds_ang": ["Si–N 2.02", "Si–O 2.03", "O–H 1.18", "O–H 1.61", "O–H 1.25"]}]}, "starts_in_the_search": 11682, "doubts": ["Some of these results are doubtful; see the notes after them."], "series": ["Si–NHSiH₃, with NH₂ or CH₃ on the centre, in which what changes is the number of CH₃ groups on the centre", "Si(CH₃)₂(NH₂)–NHSiH₃ with each etchant"], "structures_ang": {"the separate cluster": ["C 0.897 -0.432 -1.919", "Si -0.226 0.006 -0.495", "C -1.504 1.267 -0.995", "N -1.025 -1.435 0.025", "N 0.718 0.642 0.831", "Si 0.964 -0.075 2.375", "H 0.323 -0.764 -2.800", "H 1.501 0.442 -2.215", "H 1.592 -1.239 -1.634", "H -2.058 0.946 -1.892", "H -2.231 1.432 -0.182", "H -1.025 2.236 -1.218", "H -0.502 -2.303 0.130", "H -1.777 -1.390 0.711", "H 1.195 1.532 0.678", "H 1.566 -1.434 2.292", "H 1.887 0.795 3.150", "H -0.295 -0.225 3.157"], "the reactants' complex": ["C 2.755 0.549 -3.890", "Si 2.336 -0.132 -2.226", "C 3.265 -1.632 -1.681", "N 2.908 1.184 -1.032", "N 0.653 -0.285 -1.980", "Si -0.699 0.542 -2.683", "O -0.307 1.212 1.069", "P 0.561 0.044 1.647", "O 0.219 -0.132 3.172", "O 0.145 -1.283 0.901", "O 2.009 0.313 1.469", "O -2.347 -1.929 1.303", "O -2.786 0.766 0.641", "O -3.828 1.428 3.138", "O -2.264 -0.731 3.750", "H 2.240 1.506 -4.075", "H 3.841 0.724 -3.965", "H 2.463 -0.159 -4.681", "H 2.963 -1.926 -0.664", "H 3.057 -2.473 -2.361", "H 4.350 -1.444 -1.683", "H 2.629 0.929 -0.053", "H 2.489 2.102 -1.229", "H 0.403 -0.840 -1.154", "H -1.921 -0.249 -2.404", "H -0.896 1.913 -2.143", "H -0.498 0.663 -4.147", "H -1.309 1.035 0.898", "H 3.927 1.320 -1.036", "H -3.558 2.287 3.502", "H -0.814 -1.589 1.023", "H -2.664 -2.836 1.177", "H -2.445 -1.716 2.262", "H -3.239 1.055 1.466", "H -2.825 -0.212 0.674", "H -0.742 -0.346 3.412", "H -4.785 1.374 3.295", "H -2.864 0.050 3.646", "H -2.420 -1.082 4.640"], "saddle 1": ["C 1.314 1.737 1.955", "Si 1.547 0.070 1.194", "C 0.603 -1.331 1.942", "N 3.297 -0.349 1.773", "N 1.777 0.013 -0.522", "Si 1.425 1.251 -1.711", "O -3.286 0.899 -1.174", "P -2.345 0.309 -0.066", "O -0.985 0.897 -0.008", "O -2.312 -1.259 -0.270", "O -3.227 0.542 1.212", "O -0.069 -2.048 -1.367", "O -1.959 0.590 3.498", "O -2.469 0.690 -3.603", "O -1.185 -1.677 -3.866", "H 0.307 2.129 1.765", "H 2.054 2.455 1.567", "H 1.456 1.649 3.045", "H 0.739 -1.325 3.036", "H -0.469 -1.255 1.726", "H 0.970 -2.294 1.552", "H 3.621 -1.265 1.434", "H 3.368 -0.382 2.798", "H 2.584 -0.555 -0.800", "H 2.649 1.396 -2.543", "H 1.133 2.547 -1.065", "H 0.318 0.875 -2.617", "H 3.991 0.340 1.454", "H -2.725 0.552 2.091", "H -1.453 -1.606 -0.669", "H -2.945 0.808 -2.137", "H 0.594 -1.374 -1.073", "H 0.279 -2.907 -1.082", "H -1.135 1.098 3.419", "H -2.474 1.057 4.175", "H -1.812 1.384 -3.771", "H -1.974 -0.165 -3.722", "H -0.706 -1.844 -3.021", "H -0.497 -1.656 -4.548"], "intermediate 1": ["C 0.687 -1.528 1.835", "Si 0.963 0.149 1.043", "C 0.097 1.646 1.761", "N 2.635 0.469 2.136", "N 1.924 0.306 -0.422", "Si 1.295 0.813 -1.968", "O -2.528 -0.251 -1.645", "P -1.853 -0.795 -0.338", "O -0.510 -0.129 -0.175", "O -1.792 -2.327 -0.471", "O -2.796 -0.549 0.877", "O 0.074 -3.397 -1.740", "O 2.492 -2.464 -1.026", "O -2.644 2.378 -1.562", "O -3.477 1.914 1.066", "H 0.781 -2.325 1.083", "H -0.337 -1.580 2.238", "H 1.383 -1.751 2.657", "H -0.143 2.356 0.954", "H -0.859 1.335 2.212", "H 0.680 2.179 2.527", "H 3.362 -0.236 1.973", "H 2.425 0.438 3.139", "H 2.889 0.611 -0.289", "H 2.481 1.255 -2.753", "H 0.361 1.965 -1.893", "H 0.645 -0.281 -2.724", "H 3.065 1.384 1.959", "H -3.073 0.434 1.012", "H 3.130 -2.478 -1.756", "H 0.977 -3.044 -1.499", "H -0.028 -3.224 -2.690", "H -0.988 -2.750 -1.012", "H -2.586 0.755 -1.699", "H 2.360 -1.506 -0.817", "H -1.757 2.754 -1.695", "H -3.222 2.845 -2.186", "H -3.195 2.245 0.182", "H -2.917 2.385 1.704"], "saddle 2": ["C 0.992 1.813 1.048", "Si 1.084 0.014 0.545", "C 0.902 -1.355 1.810", "N 3.128 -0.024 0.944", "N 1.513 -0.422 -1.149", "Si 0.516 0.159 -2.495", "O -3.026 0.345 -0.737", "P -2.099 -0.329 0.353", "O -0.657 0.004 -0.052", "O -2.427 -1.780 0.448", "O -2.410 0.360 1.739", "O 1.364 -2.971 -1.298", "O -0.851 -3.740 -0.390", "O -2.394 2.902 -1.160", "O -2.413 2.968 1.617", "H 1.930 2.230 1.441", "H 0.215 1.921 1.822", "H 0.672 2.422 0.188", "H -0.138 -1.663 1.980", "H 1.471 -2.244 1.493", "H 1.325 -1.027 2.774", "H 3.567 -0.931 0.757", "H 3.300 0.181 1.933", "H 2.503 -0.286 -1.372", "H 1.412 0.123 -3.679", "H 0.050 1.551 -2.312", "H -0.622 -0.749 -2.745", "H 3.656 0.675 0.411", "H -2.376 1.374 1.735", "H 0.440 -3.288 -0.915", "H -1.356 -4.209 -1.072", "H 1.437 -1.860 -1.212", "H 2.064 -3.365 -0.748", "H -2.811 1.301 -0.943", "H -1.436 -2.984 -0.091", "H -1.547 2.980 -1.631", "H -3.021 3.450 -1.659", "H -2.353 3.096 0.643", "H -1.602 3.359 1.977"], "intermediate 2": ["C 1.872 -0.655 -2.137", "Si 0.339 -0.010 -1.294", "C -1.206 0.506 -2.204", "N -0.388 -1.851 -1.051", "N 1.067 1.899 -1.256", "Si 0.258 3.075 -0.166", "O 2.430 0.198 1.843", "P 1.040 -0.307 1.719", "O 0.111 0.241 2.860", "O 1.041 -1.871 1.786", "O 0.314 0.125 0.406", "O 3.714 1.653 -0.061", "O -2.362 0.783 2.152", "O -1.180 -3.073 2.205", "O -2.780 -1.520 0.675", "H 1.630 -1.503 -2.796", "H 2.392 0.112 -2.728", "H 2.574 -1.023 -1.369", "H -1.104 1.461 -2.739", "H -1.491 -0.269 -2.932", "H -2.038 0.603 -1.488", "H -0.563 -2.314 -1.947", "H 0.243 -2.460 -0.522", "H 1.082 2.242 -2.223", "H 0.907 2.975 1.155", "H 0.434 4.433 -0.729", "H -1.179 2.745 -0.082", "H -1.282 -1.829 -0.536", "H -2.738 -0.663 1.159", "H 0.146 -2.350 1.949", "H -2.967 0.892 2.903", "H 4.300 1.054 -0.547", "H 3.304 1.094 0.644", "H -0.841 0.449 2.604", "H -2.425 1.612 1.648", "H -1.847 -2.592 1.649", "H -1.153 -3.977 1.856", "H -3.722 -1.720 0.566", "H 2.066 1.837 -0.971"], "saddle 3": ["C 1.375 -1.850 1.338", "Si -0.071 -1.172 0.412", "C -1.081 -2.249 -0.696", "N -1.295 -0.798 1.773", "N 1.824 -1.327 -1.683", "Si 1.247 -1.390 -3.323", "O -1.685 1.255 -1.563", "P -0.345 1.553 -0.998", "O -0.260 2.850 -0.130", "O 0.724 1.734 -2.120", "O 0.173 0.408 -0.049", "O -3.365 0.855 0.593", "O -1.816 2.761 1.892", "O -0.226 1.211 3.563", "O 3.191 2.000 -1.387", "H 1.080 -2.140 2.359", "H 1.789 -2.734 0.831", "H 2.168 -1.090 1.412", "H -1.669 -1.643 -1.402", "H -0.454 -2.948 -1.265", "H -1.787 -2.837 -0.085", "H -0.896 -0.153 2.483", "H -2.152 -0.335 1.408", "H 2.280 -0.461 -1.394", "H 1.189 -2.824 -3.701", "H 2.121 -0.670 -4.289", "H -0.112 -0.814 -3.429", "H -1.597 -1.644 2.270", "H -0.881 2.855 0.699", "H 1.691 1.838 -1.823", "H -4.319 0.779 0.444", "H -2.949 0.990 -0.291", "H 2.422 -2.108 -1.411", "H -2.495 2.129 1.558", "H -1.300 2.256 2.561", "H 0.720 1.409 3.478", "H -0.393 1.175 4.519", "H 3.794 1.570 -2.015", "H 3.360 1.559 -0.538"], "the products' complex": ["C -1.814 0.944 1.925", "Si -1.611 0.605 0.132", "C -2.724 1.497 -1.028", "N -1.945 -1.192 -0.088", "N 2.380 -0.582 1.473", "Si 2.329 0.889 2.555", "O 1.352 2.366 -1.582", "P 1.004 0.916 -1.495", "O 2.131 -0.060 -1.244", "O 0.190 0.527 -2.803", "O -0.023 0.693 -0.282", "O 1.394 -2.675 -1.256", "O 0.242 -2.448 1.207", "O -0.801 -1.922 -2.637", "O 0.001 4.004 0.158", "H -1.162 0.293 2.527", "H -1.561 1.993 2.144", "H -2.860 0.769 2.227", "H -2.575 1.157 -2.064", "H -2.527 2.579 -0.982", "H -3.776 1.324 -0.748", "H -1.289 -1.755 0.502", "H -2.904 -1.465 0.159", "H 1.559 -1.222 1.582", "H 3.635 1.552 2.377", "H 2.140 0.375 3.925", "H 1.205 1.713 2.092", "H -1.771 -1.505 -1.066", "H 3.215 -1.158 1.647", "H -0.165 -0.411 -2.831", "H 2.101 -3.276 -1.534", "H 1.770 -1.757 -1.297", "H 2.390 -0.339 0.444", "H 0.669 -2.728 0.360", "H 0.196 -3.241 1.762", "H -1.077 -2.417 -3.423", "H -0.024 -2.401 -2.253", "H 0.206 4.914 -0.099", "H 0.499 3.443 -0.485"], "held point 1": ["C -0.524 -1.839 1.635", "Si 0.054 -1.843 -0.104", "C -1.133 -2.198 -1.453", "N 1.387 -3.125 -0.167", "N 1.052 -0.376 -0.463", "Si 1.327 0.239 -2.156", "O 0.252 1.664 1.001", "P -1.246 1.911 1.059", "O -1.572 3.447 0.876", "O -1.745 1.764 2.581", "O -2.043 1.035 0.136", "O 3.064 -1.236 1.298", "O 1.918 0.634 2.917", "O -2.609 1.829 -2.374", "O -1.564 4.222 -1.619", "H -1.371 -1.149 1.758", "H -0.861 -2.853 1.905", "H 0.284 -1.539 2.318", "H -1.674 -3.131 -1.224", "H -0.630 -2.321 -2.425", "H -1.867 -1.382 -1.531", "H 1.061 -4.047 0.157", "H 1.782 -3.270 -1.108", "H 1.976 -0.544 0.010", "H 2.270 1.364 -2.020", "H 0.011 0.657 -2.667", "H 1.897 -0.882 -2.929", "H 0.667 0.460 0.120", "H -1.533 3.775 -0.083", "H -1.573 0.883 2.955", "H 2.172 -2.839 0.449", "H 4.011 -1.061 1.190", "H 2.739 -0.589 1.978", "H 1.383 0.237 3.621", "H 1.263 1.033 2.293", "H -2.444 1.482 -1.457", "H -3.573 1.874 -2.461", "H -0.671 4.314 -1.986", "H -1.937 3.400 -2.032"]}, "notes_on_the_results": {"doubts": ["For saddle 1: the surface is so flat that the vibrations don't confirm it as a saddle."]}, "run_times": ["search by a learned potential (OrbMol-v2) plus a model of solvation (39 atoms): 786 s on 32 vCPUs (AMD EPYC).", "convergence of saddles, with the descents to their ends, by B3LYP-D4 in C-PCM water, in PySCF, 5 runs (39 atoms): 1,226 to 2,557 s each on 16 vCPUs (AMD EPYC).", "relaxation of the lowest candidates by B3LYP-D4 in C-PCM water, in PySCF, 4 runs (39 atoms): 673 to 1,224 s each on 16 vCPUs (AMD EPYC, Intel Xeon).", "vibrations by B3LYP-D4 in C-PCM water, in PySCF, 16 runs (39 atoms): 838 to 1,679 s each on 32 vCPUs (AMD EPYC, Intel Xeon).", "def2-TZVPD single points in PySCF, in four functionals in SMD water, and in ωB97M-V also in C-PCM and a vacuum, 10 runs (39 atoms): 1,477 to 2,198 s each on 8 vCPUs (AMD EPYC, Intel Xeon).", "search by a learned potential (OrbMol-v2) plus a model of solvation, 7 runs (18 to 39 atoms): 88 to 1,369 s each on 16 vCPUs (AMD EPYC, Intel Xeon).", "relaxation of the lowest candidates by B3LYP-D4 in C-PCM water, in PySCF, 3 runs (7 to 18 atoms): 19 to 250 s each on 4 vCPUs (AMD EPYC, Intel Xeon).", "vibrations by B3LYP-D4 in C-PCM water, in PySCF, 5 runs (18 to 21 atoms): 185 to 357 s each on 16 vCPUs (AMD EPYC, Intel Xeon).", "relaxation of the lowest candidates by B3LYP-D4 in C-PCM water, in PySCF, 4 runs (19 to 21 atoms): 117 to 338 s each on 8 vCPUs (AMD EPYC, Intel Xeon).", "def2-TZVPD single points in PySCF, in four functionals in SMD water, and in ωB97M-V also in C-PCM and a vacuum, 7 runs (7 to 21 atoms): 45 to 501 s each on 4 vCPUs (AMD EPYC, Intel Xeon).", "search by a learned potential (OrbMol-v2) plus a model of solvation, 2 runs (7 to 8 atoms): 22 to 161 s each on 4 vCPUs (AMD EPYC).", "vibrations by B3LYP-D4 in C-PCM water, in PySCF, 2 runs (7 to 8 atoms): 32 to 79 s each on 4 vCPUs (AMD EPYC)."]}